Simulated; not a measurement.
{"formula": "BaIn11Sn", "space_group": "C2/m", "property": "Bader charges", "method": {"name": "r²SCAN, with Bader's analysis of the density", "program": "our DFT code", "known_error": "In our tests on over 100 crystals, our DFT code's and VASP's mean charges of an element differed by 0.01 e in the median, and by about 0.3 e at most, in perchlorates, where our DFT code's match a calculation with all the electrons."}, "notes": ["Sites are numbered by element in the order of the structure's list, and are given only where an element's atoms differ by 0.05 e or more.", "A Bader charge is not an oxidation state: in a salt it's usually smaller, and in an alloy it also counts how the atoms share the space.", "Our own script averages the atoms' charges, and gives any maximum of the density on a bond between two like atoms of a non-metal or metalloid to those atoms.", "Electrons between the atoms, as in an electride, count as an atom's unless the density has a maximum there.", "The values leave out spin–orbit coupling.", "The remaining notes are on the crystal's structure and ground state.", "r²SCAN puts grey tin, the reference for Sn, about 0.1 eV per atom too far below white tin, the metal (against the real difference in Mehl et al., arXiv:2010.07168). So a metal's formation energy can be about 0.1 eV too high for each Sn atom, as our fit to measured intermetallics also finds, with a wide scatter. That changes its energy above the hull only where elemental Sn is a competing phase."], "values": {"mean_charges_e": {"Ba": 1.28, "In": -0.08, "Sn": -0.34}, "charges_of_unlike_sites_e": {"In1": -0.11, "In2": -0.09, "In3": -0.12, "In4": -0.04}, "mean_basin_volumes_Å3": {"Ba": 30.9, "In": 28.0, "Sn": 30.1}}, "structure": {"cell": {"a": 6.284, "b": 16.67, "c": 7.647, "beta": 113.04}, "sites": [["Ba", "2a", 0, 0, 0], ["In", "2d", 0, 0.5, 0.5], ["In", "4e", 0.25, 0.25, 0], ["In", "8j", 0.1034, 0.3896, 0.2177], ["In", "8j", 0.1741, 0.1783, 0.3592], ["Sn", "2c", 0, 0, 0.5]], "relaxed_in": "r²SCAN", "starting_structure": "a calculated one from the Alexandria database"}, "ground_state": {"method": "r²SCAN", "program": "our DFT code", "energy_above_hull_meV_per_atom": 72, "magnetic_order": "none"}, "run_times": {"this_property": ["Our DFT code, r²SCAN single point with Bader charges (13 atoms, 240 k-points): 22 s on 16 vCPUs (AMD EPYC)."]}}